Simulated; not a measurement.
{"formula": "Mo2BC", "space_group": "Cmcm", "property": "relaxed structure and ground state", "method": {"name": "rVV10", "program": "VASP 6.6.1", "in_general": "The crystal is relaxed with density functional theory in VASP, a plane-wave PAW code, using rVV10, a nonlocal van der Waals functional, with spin. DFT starts from a learned potential's guess (PET-MAD or PET-OMat) where that lies near the starting structure, and from the starting structure too where the guess goes far. A few collinear magnetic orders are tried wherever a moment survives, and the relaxation keeps the starting symmetry unless such an order lowers it. All this is at 0 K, for perfectly ordered crystals, without zero-point energy, spin–orbit coupling or a Hubbard U. VASP gives the energies, forces and stresses, and our own optimiser moves the atoms and the cell, with the stress corrected for the finite cutoff."}, "values": {"volume_Å3_per_atom": 10.62, "density_g_per_cm3": 8.39, "formation_energy_eV_per_atom": -0.188, "band_gap_eV": 0.0, "magnetic_order": "none"}, "structure": {"cell": {"a": 3.125, "b": 17.6, "c": 3.09}, "sites": [["Mo", "4c", 0, 0.0717, 0.25], ["Mo", "4c", 0, 0.3155, 0.25], ["B", "4c", 0, 0.4723, 0.25], ["C", "4c", 0, 0.1914, 0.25]], "relaxed_in": "rVV10", "starting_structure": "a calculated one from the Materials Project", "before_relaxation": {"space_group": "Cmcm", "cell": {"a": 3.115, "b": 17.541, "c": 3.077}, "sites": [["Mo", "4c", 0, 0.0719, 0.25], ["Mo", "4c", 0, 0.3145, 0.25], ["B", "4c", 0, 0.4721, 0.25], ["C", "4c", 0, 0.1912, 0.25]]}}, "notes_on_the_results": {"notes": ["Relaxed Mo₂BC: space group Cmcm, 8 atoms in the primitive cell, 10.62 Å³ per atom, 8.39 g/cm³", "Neighbours: Mo1 has 1 C at 2.11 Å, 6 B (4 at 2.33 and 2 at 2.35 Å) and 10 Mo (6 at 2.96, 2 at 3.09 and 2 at 3.13 Å). Mo2 has 5 C (1 at 2.18 and 4 at 2.20 Å), 1 B at 2.76 Å and 12 Mo at 2.96 to 3.18 Å [MoC₅B octahedron, uneven bonds, angles 87 to 93°]. B has 2 B at 1.83 Å (115° apart) and 7 Mo (4 at 2.33, 2 at 2.35 and 1 at 2.76 Å). C has 6 Mo (1 at 2.11, 1 at 2.18 and 4 at 2.20 Å).", "Formation energy: −0.188 eV per atom, from bcc Mo (space group Im-3m), α-rhombohedral B (space group R-3m) and graphite (space group P6_3/mmc).", "Magnetism: no moments. No lower state came from starting with parallel spins.", "Band gap (rVV10): none, so it is a metal. The density of states at the Fermi level, averaged over about 0.1 eV, is 0.40 per eV per atom."]}, "run_times": {"this_calculation": ["VASP, rVV10 single point, 4 runs (8 atoms): from 28 s (60 k-points, spin-polarised, light settings) to 65 s (288 k-points, spin-polarised, light settings) on 16 vCPUs, summing to 3.1 min.", "The learned potential PET-OMat, finite-difference Hessian to precondition DFT's relaxation, 2 runs (8 atoms): 7 to 8 s each on 4 vCPUs (AMD EPYC).", "VASP, rVV10 relaxation, 2 runs (8 atoms): 3.1 min (640 k-points, 3 steps) and 3.4 min (240 k-points, 5 steps) on 16 vCPUs.", "VASP, rVV10 single point with band energies (8 atoms, 560 k-points, bands at 239 k-points): 1.9 min on 16 vCPUs (AMD EPYC).", "Together these used 3.1 vCPU-hours."]}}